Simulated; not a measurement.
{"formula": "KYP4O12", "space_group": "P2_1", "property": "dielectric response", "method": {"name": "r²SCAN perturbation theory, at 0 K", "program": "dft", "known_error": "In our tests against measurements, in r²SCAN, electronic permittivities of main-group and closed-shell compounds were typically 4% too high (65 crystals), and static ones under 20 were 4% off (85, mostly measured at room temperature)."}, "notes": ["The indices and the reflectance, at normal incidence, hold well below the gap and above the vibrations, and the polarisability is by Clausius and Mossotti's relation. A single permittivity is a mean over directions, and the single index and the reflectance follow from the mean electronic permittivity. The principal indices are listed lowest first, and the birefringence is their spread.", "Tensors have x along a and y in the plane of a and b, and a Born tensor is that of the atom at its site's listed position, with a row for each direction of the field. An element's sites are numbered in the structure's order.", "The listed frequencies are harmonic, at Γ and transverse, with each degenerate set given once. Stability away from Γ wasn't calculated.", "The static permittivity is for a cell that keeps its shape, so it leaves out any part from a piezoelectric strain.", "The remaining notes are on the crystal's structure and ground state.", "The gap in r²SCAN is typically 20 to 30% too narrow, by our tests."], "structure": {"cell": {"a": 7.238, "b": 8.316, "c": 7.862, "beta": 91.64}, "sites": [["K", "2a", 0.233, -0.0131, 0.2804], ["Y", "2a", 0.2628, 0.3018, 0.7572], ["P", "2a", 0.0635, 0.9264, 0.905], ["P", "2a", 0.115, 0.5541, 0.401], ["P", "2a", 0.4014, 0.719, 0.9029], ["P", "2a", 0.4973, 0.4526, 0.3802], ["O", "2a", 0.0252, 0.709, 0.3532], ["O", "2a", 0.0355, 0.4136, 0.2793], ["O", "2a", 0.0751, 0.3984, 0.9618], ["O", "2a", 0.1103, 0.4977, 0.58], ["O", "2a", 0.18, 0.0725, 0.9281], ["O", "2a", 0.1889, 0.7692, 0.8913], ["O", "2a", 0.3235, 0.5659, 0.3421], ["O", "2a", 0.3337, 0.0548, 0.6151], ["O", "2a", 0.4137, 0.5563, 0.8265], ["O", "2a", 0.4648, 0.352, 0.5334], ["O", "2a", 0.4752, 0.7479, 0.0791], ["O", "2a", 0.4899, 0.3438, 0.2137]], "relaxed_in": "r²SCAN", "starting_structure": "a measured one from the Crystallography Open Database"}, "values": {"static_permittivity": 6.75, "electronic_permittivity": 2.58, "ionic_permittivity": 4.17, "refractive_index": 1.61, "principal_refractive_indices": [1.596, 1.61, 1.615], "birefringence": 0.02, "reflectance_below_the_gap": 0.054, "electronic_polarisability_Å3_per_formula_unit": 19.5, "static_permittivity_tensor": [[6.53, 0, -0.15], [0, 7.52, 0], [-0.15, 0, 6.22]], "electronic_permittivity_tensor": [[2.6, 0, -0.01], [0, 2.55, 0], [-0.01, 0, 2.6]], "born_charges_e": [{"site": "K", "mean": 1.21, "tensor": [[1.27, 0.02, 0.02], [0.1, 1.1, -0.03], [-0.03, 0, 1.27]]}, {"site": "Y", "mean": 4.13, "tensor": [[4.04, -0.13, -0.29], [0.4, 4.27, 0.01], [0.07, -0.19, 4.08]]}, {"site": "P1", "mean": 3.6, "tensor": [[3.82, -0.41, -0.04], [0.03, 3.32, -0.36], [-0.26, -0.1, 3.68]]}, {"site": "P2", "mean": 3.56, "tensor": [[3.93, 0.01, 0.28], [-0.38, 3.1, -0.21], [0.37, 0.2, 3.65]]}, {"site": "P3", "mean": 3.75, "tensor": [[3.68, 0.16, 0.35], [-0.34, 3.87, -0.09], [-0.22, -0.25, 3.71]]}, {"site": "P4", "mean": 3.61, "tensor": [[3.73, -0.36, -0.38], [0.3, 3.35, 0.27], [-0.23, 0.02, 3.76]]}, {"site": "O1", "mean": -1.57, "tensor": [[-1.7, 0.52, -0.34], [0.59, -1.84, 0.35], [-0.3, 0.18, -1.18]]}, {"site": "O2", "mean": -1.72, "tensor": [[-1.45, -0.33, -0.96], [-0.18, -1.29, -0.56], [-0.75, -0.57, -2.41]]}, {"site": "O3", "mean": -1.71, "tensor": [[-1.92, 0.28, 0.84], [0.32, -1.17, -0.42], [0.94, -0.37, -2.04]]}, {"site": "O4", "mean": -1.57, "tensor": [[-1.25, 0.15, -0.07], [0.16, -1.3, 0.53], [-0.15, 0.62, -2.15]]}, {"site": "O5", "mean": -1.52, "tensor": [[-1.38, -0.38, 0.07], [-0.55, -1.92, 0.18], [0.06, 0.16, -1.26]]}, {"site": "O6", "mean": -1.78, "tensor": [[-2.63, 1.14, 0], [1.02, -1.81, -0.02], [0.07, 0.01, -0.89]]}, {"site": "O7", "mean": -1.73, "tensor": [[-3.03, 0.61, 0.15], [0.52, -1.14, 0.14], [0.1, 0.1, -1.02]]}, {"site": "O8", "mean": -1.58, "tensor": [[-1.74, 0.61, 0.19], [0.61, -1.74, -0.18], [0.09, -0.18, -1.26]]}, {"site": "O9", "mean": -1.6, "tensor": [[-1.17, -0.18, -0.07], [-0.09, -2.36, -0.55], [-0.02, -0.36, -1.27]]}, {"site": "O10", "mean": -1.61, "tensor": [[-1.37, -0.12, 0.41], [-0.25, -1.34, 0.46], [0.49, 0.6, -2.14]]}, {"site": "O11", "mean": -1.67, "tensor": [[-1.62, -0.19, -0.77], [-0.02, -1.17, -0.11], [-0.73, -0.26, -2.22]]}, {"site": "O12", "mean": -1.82, "tensor": [[-1.21, 0.56, 0.62], [0.31, -1.92, -1.18], [0.5, -1.21, -2.32]]}], "infrared_active_frequencies_cm-1": [65, 66, 76, 82, 90, 91, 102, 103, 111, 119, 120, 136, 141, 145, 151, 158, 158, 163, 169, 172, 172, 179, 186, 189, 193, 197, 206, 206, 208, 213, 222, 234, 237, 249, 252, 268, 279, 284, 286, 311, 318, 332, 333, 335, 340, 353, 356, 366, 373, 395, 400, 405, 405, 425, 429, 452, 454, 471, 473, 483, 492, 495, 504, 528, 528, 533, 538, 543, 554, 558, 559, 593, 596, 659, 670, 721, 727, 734, 749, 787, 795, 900, 900, 1004, 1011, 1029, 1046, 1073, 1077, 1078, 1085, 1124, 1129, 1130, 1131, 1174, 1183, 1216, 1224, 1238, 1238, 1252, 1256, 1262, 1336], "permittivity_that_each_adds": [0.04, 0.47, 0.01, 0.0, 0.06, 0.02, 0.0, 0.02, 0.0, 0.01, 0.01, 0.0, 0.01, 0.08, 0.05, 0.08, 0.01, 0.02, 0.06, 0.01, 0.12, 0.01, 0.12, 0.55, 0.0, 0.21, 0.02, 0.26, 0.08, 0.28, 0.01, 0.03, 0.0, 0.1, 0.01, 0.0, 0.02, 0.0, 0.0, 0.04, 0.01, 0.0, 0.0, 0.01, 0.0, 0.0, 0.0, 0.0, 0.03, 0.0, 0.01, 0.0, 0.0, 0.0, 0.08, 0.04, 0.0, 0.0, 0.2, 0.06, 0.03, 0.03, 0.02, 0.01, 0.07, 0.05, 0.01, 0.03, 0.0, 0.0, 0.01, 0.0, 0.0, 0.0, 0.0, 0.0, 0.0, 0.02, 0.01, 0.01, 0.01, 0.12, 0.0, 0.09, 0.07, 0.04, 0.0, 0.01, 0.0, 0.04, 0.0, 0.0, 0.0, 0.01, 0.0, 0.0, 0.0, 0.0, 0.01, 0.06, 0.0, 0.0, 0.06, 0.04, 0.0], "other_optical_frequencies_cm-1": [], "highest_polar_longitudinal_frequency_cm-1": 1337}, "ground_state": {"method": "r²SCAN", "program": "dft", "energy_above_hull_meV_per_atom": 0, "magnetic_order": "none"}, "notes_on_the_results": {"notes": ["Of the 4.17 that the ions add to the mean permittivity, 0.55 comes from the vibration at 189 cm⁻¹ (kinetic energy 48% Y and 42% O) and 0.47 from that at 66 cm⁻¹ (79% K and 13% O). The polar vibrations' mean frequency, weighted by what each adds and taken over inverse squares, is 149 cm⁻¹. That leaves out those under 66 cm⁻¹, which together add only 0.04.", "The lowest optical vibration's kinetic energy is 88% K, and the highest one's 56% O and 44% P."]}, "run_times": {"this_property": ["r²SCAN DFPT Γ-point phonons, permittivity and Born charges with their ground state (36 atoms, 24 k-points, further k-points of its own for the field's response): 1.8 min on 16 vCPUs (AMD EPYC)."]}}